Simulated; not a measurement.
{"formula": "TiW3", "space_group": "P4/mmm", "property": "vacancy", "of": {"defect": "Ti vacancy", "charge": 0}, "method": {"name": "r²SCAN supercell, relaxed in a fixed cell", "program": "dft", "known_error": "In 25 pure metals the vacancy's energy was 0.3 eV from the measured one on average and up to 1.1 eV off; no alloy or metallic compound was checked, and of magnetic compounds only two oxides, whose O vacancies were 0.3 and 0.9 eV too high."}, "notes": ["It is in a supercell of 48 atoms that repeats every 9.4 Å.", "The values leave out spin–orbit coupling."], "caution": "Some of these results are doubtful; see the notes after them.", "values": {"formation_energy_with_its_atom_put_in_its_element_eV": 4.03, "the_same_with_no_atom_moved_eV": 4.42, "element_as": "ω-Ti (space group P6/mmm, lower in r²SCAN than its usual form)", "change_of_net_moment_muB": 0.0}, "structure": {"cell": {"a": 4.479, "c": 3.147}, "sites": [["Ti", "1a", 0, 0, 0], ["W", "1c", 0.5, 0.5, 0], ["W", "2e", 0, 0.5, 0.5]], "relaxed_in": "r²SCAN", "starting_structure": "a calculated one from the Alexandria database"}, "ground_state": {"method": "r²SCAN", "program": "dft", "energy_above_hull_meV_per_atom": 59, "magnetic_order": "none"}, "notes_on_the_results": {"notes": ["Relaxing moves the nearest atoms: 12 W by between 0.09 Å inwards and 0.01 Å outwards; 2 Ti by 0.02 Å outwards.", "A learned potential (PET-OMat) gave DFT its first guess, and found no other low minimum by pushing the atoms around this vacancy.", "The crystal lies above a mixture that has elemental Ti, so Ti's chemical potential in it may be above the element's, which would raise the energy by as much.", "The remaining notes are on the crystal's structure and ground state.", "Another structure of this formula, one built by analogy with a form of TiMo₃, in space group Immm, lies 36 meV per atom below the crystal."]}, "run_times": {"this_property": ["The learned potential PET-OMat, relaxations of a supercell with a vacancy (47 atoms, 1 defect position): 26 s on 16 vCPUs (Intel Xeon).", "r²SCAN relaxation in a fixed cell, 2 runs (3×3×3 k-mesh, 4 steps): 46 s (48 atoms) and 50 s (47 atoms) on 16 vCPUs (Intel Xeon).", "r²SCAN single point, 5 runs: from 24 s (47 atoms, 3×3×3 k-mesh) to 2.4 min (47 atoms, 210 k-points) on 16 vCPUs (Intel Xeon), summing to 5.2 min.", "r²SCAN single point (4 atoms, 324 k-points): 12 s on 4 vCPUs (Intel Xeon).", "Together these used 1.9 vCPU-hours.", "Its runs, timed or not, include those on the perfect crystal, but not any shared ones behind its element's energy."]}}